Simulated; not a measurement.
{"formula": "MoN", "space_group": "P6_3mc", "property": "relaxed structure and ground state", "method": {"name": "AM05", "program": "VASP 6.6.1", "in_general": "The crystal is relaxed with density functional theory in VASP, a plane-wave PAW code, using AM05, a GGA functional, with spin. DFT starts from a learned potential's guess (PET-MAD or PET-OMat) where that lies near the starting structure, and from the starting structure too where the guess goes far. A few collinear magnetic orders are tried wherever a moment survives, and the relaxation keeps the starting symmetry unless such an order lowers it. All this is at 0 K, for perfectly ordered crystals, without zero-point energy, spin–orbit coupling, a Hubbard U or long-range dispersion forces. VASP gives the energies, forces and stresses, and our own optimiser moves the atoms and the cell, with the stress corrected for the finite cutoff.", "caveats": ["H₂ and N₂ may have been run in smaller boxes in this functional, which moves their energies by about 4 and 3 meV per atom."]}, "structure": {"cell": {"a": 5.671, "c": 5.611}, "sites": [["Mo", "2a", 0, 0, 0], ["Mo", "6c", 0.4903, 0.5097, 0.0068], ["N", "2b", "1/3", "2/3", 0.7381], ["N", "6c", 0.1666, 0.8334, 0.2613]], "relaxed_in": "AM05", "starting_structure": "a measured one from the Crystallography Open Database", "before_relaxation": {"space_group": "P6_3mc", "cell": {"a": 5.737, "c": 5.619}, "sites": [["Mo", "2a", 0, 0, 0], ["Mo", "6c", 0.4885, 0.5115, 0], ["N", "2b", "1/3", "2/3", 0.73], ["N", "6c", 0.1676, 0.8324, 0.2575]]}}, "values": {"volume_Å3_per_atom": 9.77, "density_g_per_cm3": 9.35, "formation_energy_eV_per_atom": -0.524, "band_gap_eV": 0.0, "magnetic_order": "none"}, "measured": ["Measured at an unlisted temperature: a = 5.737 Å and c = 5.619 Å (Bull et al., Journal of Solid State Chemistry 177, 1488, 2004; COD 1532798). The relaxed volume is 2.4% smaller. In the measured cell, the relaxed fractional coordinates put every atom within 0.03 Å of its measured place."], "notes_on_the_results": {"notes": ["Relaxed MoN: space group P6_3mc, 16 atoms in the primitive cell, 9.77 Å³ per atom, 9.35 g/cm³", "Neighbours: Mo1 has 6 N (3 at 2.11 and 3 at 2.20 Å) and 8 Mo (2 at 2.81 and 6 at 2.84 Å) [MoN₆ octahedron, angles 80 to 98°]. Mo2 has 6 N (2 at 2.14, 2 at 2.16 and 2 at 2.18 Å) and 8 Mo at 2.67 to 3.00 Å [MoN₆ octahedron, angles 81 to 103°]. N1 has 6 Mo at 2.16 Å. N2 has 6 Mo at 2.11 to 2.20 Å.", "Formation energy: −0.524 eV per atom, from bcc Mo (space group Im-3m) and N₂ molecules.", "Magnetism: no moments. No lower state came from starting with parallel spins.", "Band gap (AM05): none, so it is a metal. The density of states at the Fermi level, averaged over about 0.1 eV, is 0.37 per eV per atom."]}, "run_times": {"this_calculation": ["VASP, AM05 single point, 3 runs (16 atoms, light settings): from 49 s (4×4×4 k-mesh, spin-polarised) to 74 s (6×6×6 k-mesh) on 32 vCPUs, summing to 3.2 min.", "The learned potential PET-OMat, finite-difference Hessian to precondition DFT's relaxation, 2 runs (16 atoms): 8 to 18 s each on 4 vCPUs.", "VASP, AM05 relaxation, 2 runs (16 atoms): 3.1 min (162 k-points, 5 steps) and 4.6 min (7×7×7 k-mesh, 4 steps) on 32 vCPUs.", "VASP, AM05 single point with band energies (16 atoms, 7×7×7 k-mesh, bands at 92 k-points): 2.9 min on 32 vCPUs (AMD EPYC).", "Together these used 7.4 vCPU-hours."]}}